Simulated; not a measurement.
{"formula": "C14H6CoKN2O8", "space_group": "I4_1/a", "property": "relaxed structure and formation energy", "method": {"name": "r²SCAN+rVV10", "program": "dft", "known_error": "On molecular and organic crystals with hydrogen in our tests, none with a Hubbard U, it put 14 formation energies 0.1 eV per atom below their measured enthalpies, and made volumes 5% too small, on average. Its competing phases and elements may have used any of our builds. Put on one zero, their energies agreed within 0.13 meV per atom in nine of ten, but about one magnetic run in fifty ended in another state."}, "notes": ["The hull is built from a list of measured and predicted phases of these elements, in the same method. Most of those were relaxed by a learned potential and then loosely by DFT, which in a few left the potential's cell as it was.", "In our tests the cohesive energies of 22 transition metals missed by 0.4 eV per atom on average, and a compound carries its elements' errors in proportion.", "An organic compound can lie far above the hull and still keep, since its bonds change only over high barriers.", "The groups are judged by their atoms' distances, and leave out bonds to metals.", "A label such as C1 counts that element's sites, in the structure's order.", "Our list of phases has no other structure of this formula, so none was compared.", "The gap in r²SCAN+rVV10 is typically 20 to 30% too narrow, by our tests."], "values": {"formation_energy_eV_per_atom": -0.592, "energy_above_hull_meV_per_atom": 175, "cohesive_energy_eV_per_atom": 5.6, "band_gap_eV": 2.69, "gap_is_direct": true, "least_direct_gap_eV": 2.69, "density_g_per_cm3": 2.15, "volume_Å3_per_atom": 10.31, "magnetic_order": "none", "covalent_groups_of_non_metals_per_formula_unit": {"C7H3NO4": 2}, "dimensions_of_bonding": 2, "is_polar": false, "nearest_neighbours_Å": {"C–H": 1.08, "C–O": 1.23, "C–N": 1.33, "Co–N": 1.83, "K–O": 2.65}, "neighbours": {"K": "8 O (4 at 2.65 and 4 at 3.10 Å)", "Co": "2 N at 1.83 Å and 4 O at 1.92 Å [CoN₂O₄ octahedron, angles 83 to 97°]", "C1 and C3": "1 H at 1.08 to 1.09 Å and 2 C at 1.39 to 1.40 Å (C–C–C 118 to 121°)", "C2": "1 N at 1.33 Å and 2 C at 1.39 and 1.50 Å", "C4": "2 O at 1.23 and 1.30 Å (124° apart) and 1 C at 1.50 Å", "O1": "1 C at 1.23 Å and 1 K at 2.65 Å", "O2": "1 C at 1.30 Å, 1 Co at 1.92 Å (C–O–Co 114°) and 1 K at 3.10 Å", "N": "2 C at 1.33 Å (124° apart) and 1 Co at 1.83 Å", "H1 and H2": "1 C at 1.08 to 1.09 Å"}, "shortest_distances_of_other_pairs_Å": {"K–C": 3.15}, "lowest_mixture_of_other_formulas": [{"formula": "C", "share_of_atoms": 0.348}, {"formula": "NH4CH2O2N", "space_group": "Ibam", "share_of_atoms": 0.215, "formation_energy_eV_per_atom": -0.731, "structure_is_from": "the Materials Project"}, {"formula": "KHCO3", "space_group": "P-1", "share_of_atoms": 0.188, "formation_energy_eV_per_atom": -1.664, "structure_is_from": "the Materials Project"}, {"formula": "CoCO3", "space_group": "R-3c", "share_of_atoms": 0.156, "formation_energy_eV_per_atom": -1.426, "structure_is_from": "the Materials Project"}, {"formula": "NH4HCO3", "space_group": "Pccn", "share_of_atoms": 0.078, "formation_energy_eV_per_atom": -0.965, "structure_is_from": "the Materials Project"}, {"formula": "N2", "space_group": "P4_2/mnm", "share_of_atoms": 0.016, "formation_energy_eV_per_atom": -0.047, "structure_is_from": "the Materials Project"}], "energy_above_that_mixture_meV_per_atom": 175}, "structure": {"origin_choice": 2, "cell": {"a": 6.816, "c": 28.42}, "sites": [["K", "4a", 0, 0.25, 0.125], ["Co", "4b", 0, 0.25, 0.625], ["C", "8e", 0, 0.25, 0.4655], ["C", "16f", 0.0648, 0.0907, 0.7114], ["C", "16f", 0.0659, 0.0844, 0.7602], ["C", "16f", 0.1399, 0.4431, 0.3233], ["O", "16f", 0.041, 0.029, 0.9392], ["O", "16f", 0.1198, -0.0031, 0.633], ["N", "8e", 0, 0.25, 0.5606], ["H", "8e", 0, 0.25, 0.4273], ["H", "16f", 0.1208, 0.4546, 0.2222]], "relaxed_in": "r²SCAN+rVV10", "before_relaxation": {"source": "a measured one from the Crystallography Open Database", "space_group": "I4_1/a", "origin_choice": 2, "cell": {"a": 6.911, "c": 28.426}, "sites": [["K", "4a", 0, 0.25, 0.125], ["Co", "4b", 0, 0.25, 0.625], ["C", "8e", 0, 0.25, 0.4651], ["C", "16f", 0.0655, 0.0928, 0.7117], ["C", "16f", 0.0671, 0.0879, 0.7603], ["C", "16f", 0.1408, 0.4479, 0.3234], ["O", "16f", 0.0492, 0.0269, 0.9392], ["O", "16f", 0.1188, 0.0007, 0.6329], ["N", "8e", 0, 0.25, 0.5603], ["H", "8e", 0, 0.25, 0.4324], ["H", "16f", 0.1118, 0.4794, 0.2237]]}}, "measured": ["Measured at 173 K: a = 6.911 Å and c = 28.426 Å (Kim et al., Inorganic Chemistry Frontiers, 2017; COD 4349537). The relaxed volume is 2.8% smaller. In the measured cell, the relaxed fractional coordinates put every atom but H within 0.06 Å of its measured place, and every H within 0.19 Å. A measured place of H is often rough, above all where it was found with X-rays, which hardly see H and put it too near the atom that it is bonded to."], "notes_on_the_results": {"notes": ["DFT reaches this structure both by itself and after a learned potential has taken the relaxation's first steps. No distortion of lower symmetry was looked for, except any that an order of spins or orbitals brings, so the crystal may be unstable against one.", "The strongest bonds, judged by their lengths, form layers, and the shortest contact between those is O–H at 2.20 Å. Between atoms other than H it is C–C at 3.16 Å.", "The formation energy is relative to bcc K, ferromagnetic fcc Co (lower in r²SCAN+rVV10 than its usual form), graphite, O₂ molecules, N₂ molecules and H₂ molecules.", "No moments survive from a start with parallel spins. The first, coarse run had moments, which died in the relaxation.", "The band gap is direct, at Γ."]}, "run_times": {"relaxation_and_ground_state": ["The learned potential PET-OMat, first guess at the structure, which DFT may not use (64 atoms): 18 s on 4 vCPUs (AMD EPYC).", "r²SCAN+rVV10 single point, 4 runs (64 atoms, 25 k-points, spin-polarised): 16 to 19 s each on 16 vCPUs (AMD EPYC), summing to 67 s.", "r²SCAN+rVV10 relaxation, 6 runs (64 atoms): from 14 s (25 k-points, 6 steps) to 61 s (25 k-points, spin-polarised, 12 steps) on 16 vCPUs (AMD EPYC), summing to 3.7 min.", "r²SCAN+rVV10 single point with band energies, 2 runs (64 atoms, 25 k-points): 9 s (bands at 3 k-points) and 17 s (bands at 20 k-points) on 16 vCPUs (AMD EPYC).", "Together these used 86 vCPU-minutes."]}}